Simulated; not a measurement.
{"formula": "Ba2GeSb4S10", "space_group": "P4_2/mbc", "property": "large polarons", "method": {"name": "r²SCAN+rVV10, by Fröhlich's model and Feynman's solution of it, from the band masses, the Born charges and the vibrations at Γ, with the response to a field in r²SCAN", "program": "dft", "known_error": "In our tests on six simple semiconductors and halides, the electrons' coupling lay within 20% of the value that follows from measurements in five (listed by Devreese, arXiv:cond-mat/0004497) and was half of it in CuCl (whose measured phonon we took from memory), and holes, edges of d or f bands and compounds of Pb, Bi or Po weren't tested."}, "notes": ["Spin–orbit coupling is left out. Where an edge is made of the levels of Sb, other than s levels, it can change that carrier's mass severalfold, and the other values change with the mass.", "Masses are in electron masses, at the polar phonons' energy from each band edge, and α is the Fröhlich coupling. The model leaves out short-range forces, which can trap a carrier whatever its α.", "The remaining notes are on the crystal's structure and ground state.", "The gap in r²SCAN+rVV10 is typically 20 to 30% too narrow, by our tests."], "caution": "Some of these results are doubtful; see the notes after them.", "values": {"electron_frohlich_coupling": 1.47, "electron_polaron_binding_meV": 38, "electron_polaron_mass_m_e": 0.55, "hole_frohlich_coupling": 2.12, "hole_polaron_binding_meV": 56, "hole_polaron_mass_m_e": 1.4, "mean_longitudinal_polar_phonon_meV": 26}, "structure": {"cell": {"a": 11.393, "c": 13.569}, "sites": [["Ba", "8g", 0.2334, 0.7334, 0.25], ["Ge", "4b", 0, 0, 0.25], ["Sb", "8h", 0.039, 0.845, 0], ["Sb", "8h", 0.1309, 0.4126, 0], ["S", "8h", 0.2306, 0.7437, 0], ["S", "16i", 0.0192, 0.1531, 0.3492], ["S", "16i", 0.021, 0.3185, 0.1335]], "relaxed_in": "r²SCAN+rVV10", "starting_structure": "a measured one from the Crystallography Open Database"}, "ground_state": {"method": "r²SCAN+rVV10", "program": "dft", "energy_above_hull_meV_per_atom": 0, "magnetic_order": "none"}, "notes_on_the_results": {"notes": ["ε∞ is 6.95 and ε₀ is 20.2, and 1/ε∞ − 1/ε₀, as a mean over directions, is 0.0939. The longitudinal polar modes that screen most lie between 13 and 48 meV. One mean stands for them only roughly.", "Electrons, at Γ: the conductivity mass is 0.42, and α uses ⟨√m⟩² = 0.43. Summed over the polar modes, α is 1.47, and with a mean phonon of 26 meV the length √(ħ/2mω) is 18.7 Å. The polaron is bound by 38.1 meV, and its mass is 0.55.", "Holes, at Γ: the conductivity mass is 0.89, and α uses ⟨√m⟩² = 0.90. Summed over the polar modes, α is 2.12, and with a mean phonon of 26 meV the length √(ħ/2mω) is 12.9 Å. The polaron is bound by 55.6 meV, and its mass is 1.4.", "With so narrow a calculated gap, ε∞ and a light band's mass can be far off, and the polarons' values with them."]}, "run_times": {"this_property": ["r²SCAN+rVV10 finite-difference Γ-point phonons with their ground state (68 atoms, 3×3×3 k-mesh): 24 min on 16 vCPUs (AMD EPYC).", "r²SCAN DFPT permittivity and Born charges with their ground state (68 atoms, 3×3×3 k-mesh, further k-points of its own for the field's response): 2.2 min on 16 vCPUs (AMD EPYC).", "r²SCAN+rVV10 single point with band energies (68 atoms, 8 k-points, bands at 49 k-points): 98 s on 16 vCPUs (Intel Xeon).", "Together these used 7.5 vCPU-hours."]}}